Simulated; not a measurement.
{"formula": "RbSc(SeO3)2", "space_group": "P6_3mc", "property": "the gap in a hybrid made for molecules, with unscreened exchange at long range", "method": {"name": "a long-range corrected hybrid, starting from the crystal as relaxed in r²SCAN", "program": "dft", "settings": {"hybrid": "CAM-B3LYP"}, "run_in": "CAM-B3LYP", "as_run": ["The DFT code calculated the crystal as relaxed in r²SCAN, with no atom moved, in CAM-B3LYP, which has 19% exact exchange at short range and 65% at long range, with parameters fitted to molecules."], "in_general": "CAM-B3LYP (Yanai et al., 2004) and LC-ωPBE (Vydrov and Scuseria, 2006) lack a crystal's screening. Spin–orbit coupling and zero-point motion are left out. Allowing for those, in our tests CAM-B3LYP's gaps were 1 to 3 eV too wide in semiconductors and main-group oxides, and LC-ωPBE's 4 to 5, reaching 5 and 7 with partly filled d shells. CAM-B3LYP was within about 1 eV in alkali halides and alkaline-earth fluorides. The DFT code gives the levels and the moments. Our own scripts find the band edges, taking levels between the k-mesh's points from a like hybrid of shorter range."}, "notes": ["The DFT code calculated the crystal as relaxed in r²SCAN, with no atom moved, in CAM-B3LYP, which has 19% exact exchange at short range and 65% at long range, with parameters fitted to molecules."], "values": {"band_gap_by_CAM-B3LYP_in_eV": 9.14}, "structure": {"cell": {"a": 5.622, "c": 12.263}, "sites": [["Rb", "2b", "1/3", "2/3", 0], ["Sc", "2b", "1/3", "2/3", 0.3092], ["Se", "2a", 0, 0, 0.3441], ["Se", "2b", "1/3", "2/3", 0.6527], ["O", "6c", 0.1559, 0.8441, 0.4084], ["O", "6c", 0.4904, 0.5096, 0.7119]], "relaxed_in": "r²SCAN", "starting_structure": "a measured one from the Crystallography Open Database"}, "notes_on_the_results": {"notes": ["Band gap (CAM-B3LYP): 9.14 eV, indirect, from a point near k = (0.12, 0, 0) to M. The least direct gap is 9.15 eV, at Γ. r²SCAN's own gap is 4.72 eV, from a point near k = (0.12, 0, 0) to Γ, and its least direct gap is 4.73 eV. Here k is in the reciprocal axes of the conventional cell."]}, "run_times": {"this_calculation": ["CAM-B3LYP single point (20 atoms, 32 k-points): 2.1 min on 16 vCPUs (AMD EPYC).", "The DFT code, double-range-separated hybrid single point with band energies (20 atoms, 32 k-points, bands at 3 k-points): 57 s on 16 vCPUs (AMD EPYC).", "Together these used 49 vCPU-minutes."]}}